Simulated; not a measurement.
{"conductor": "W (bcc)", "grain_boundary": "asymmetric 52.2° boundary (3 -4 0)/(2 -11 10) (Σ75)", "guest": "C", "series": ["One C atom in each repeat of the asymmetric 52.2° boundary (3 -4 0)/(2 -11 10) (Σ75) of W (bcc)"], "method_of_the_energies": "Plane-wave PAW DFT in our DFT code, at 0 K, without vibrations or spin–orbit coupling. The periodic cell has 294 atoms, and two boundaries about 16 Å apart, which an inversion makes alike. r²SCAN relaxed its atoms (to 0.015 eV/Å, on a coarser mesh, and without the program's test for saddles) and its third vector. The energies are single points on a mesh of 14 k-points in the whole zone, in a single layer along the normal, with a Gaussian smearing of 0.15 eV extrapolated to none, and with the search for lower electronic states on. Those in PBEsol and RPBE are on r²SCAN's structures, scaled evenly to each method's own bulk volume. The plane waves fade out smoothly around 540 eV in r²SCAN, 510 eV in PBEsol and 510 eV in RPBE. The segregation energy is the cost of moving the guest to the boundary from the perfect crystal, so a negative one favours the boundary. In the perfect crystal the guest has the lowest of 2 forms that r²SCAN relaxed, in holes that a learned potential proposed or in an atom's place. That cell is fixed, and has 144 sites and 64 k-points. Any of the host's atoms that are gained or lost count at the bulk's energy. The clean boundary has the same cutoffs and k-points.", "method_of_the_resistance": "Landauer transmission at zero bias between two semi-infinite perfect crystals, from plane-wave PAW DFT in our DFT code, in r²SCAN, PBEsol and LAK (the meta-GGA of Lebeda, Aschebrock and Kümmel), all on one structure. The junction's potential comes from a slab of 430 atoms, with about 15 Å or more of each crystal, k-points that span 38 Å or more, a Gaussian smearing of 0.1 eV and no search for lower electronic states. Each crystal's potential comes from a bulk run of its own. The plane waves fade out smoothly around 540 eV in r²SCAN, 510 eV in PBEsol and 570 eV in LAK. The conductance per area, G, is averaged over the electrons' energies at 300 K, with the atoms at rest, and is summed over 32 inequivalent k-points in r²SCAN, on a fixed mesh of 10×6. With G₁ and G₂ the perfect crystals' ballistic conductances, the specific resistance is 1/G − (1/G₁ + 1/G₂)/2, a formula that takes the arriving electrons' directions to be randomised. 1 fΩ m² is 10⁻¹⁵ Ω m². The junction is one boundary of the periodic cell, cut midway to the next on each side, and not relaxed again. The program's second, refined self-consistent run was left out.", "structure_found_by": "The clean boundary is the lowest that r²SCAN relaxed after a search on learned potentials. The learned potential PET-MAD relaxed one C atom in each of 248 of the boundary's holes, which gave 135 unlike sites that lie within 4 Å of its plane and beside a disturbed atom. This series takes that potential's three lowest, and others spread evenly over its ranks. This one was number 2 from the lowest, and r²SCAN relaxed it, with no annealing. The guests repeat with the cell.", "tests": "For three lone O and C atoms at such boundaries in Ru and Cu, finer meshes at the boundary changed the segregation energy by at most 0.025 eV (2.5%). A finer sum over k-points, with 15 Å of each crystal in place of 11, changed the added resistance by at most 3% of itself. Thicker grains weren't tested with a guest. Without one, grains about 1.7 times as thick changed the resistance by 7% in MoSi2, by 4% in Cu and by under 2% in seven other conductors. On 15 ordered grain boundaries in 11 conductors, 25 Å of each crystal in the slab changed the resistance by at most 0.5%. As a second code, SIESTA with TBtrans repeated 21 of our smaller general boundaries and faults in PBEsol, on the same structures and by the same formula. Of those, 9 had guests, and all were drawn at random. Our DFT code's whole resistance differed from SIESTA's by a median 0.9%, and by at most 19%.", "lab_check": "We found no usable measurement of what a known amount of an impurity adds to a boundary's resistance. On elemental metals' clean boundaries this method missed its lab check, as in earlier studies, since real polycrystals resisted up to several times as much. These energies haven't been compared with measurements.", "geometry": {"chosen": "At random, from the boundaries with unlike planes on the two sides that fit a small periodic cell, are turned by over 15° and lie over 10° from a symmetric one, leaving out those near Σ3 to Σ11. It stands for a general boundary, but isn't a draw from a real film's.", "lower grain": {"plane": "(3 -4 0)", "along_x": "[0 0 -1]"}, "upper grain": {"plane": "(2 -11 10)", "along_x": "[-1 -2 -2]"}, "disorientation_deg": 52.2, "that_smallest_equivalent_rotation's_axis_from_the_boundary's_normal_deg": 90, "sigma": 75, "largest_strain_of_either_grain_in_the_plane_percent": 0.0, "r²SCAN_lattice_constants_A": [3.169, 3.169, 3.169]}, "guests_per_nm2": 0.66, "segregation_energy_eV": {"r²SCAN": -2.82, "PBEsol": -2.77, "RPBE": -2.5}, "resistance": {"r²SCAN": {"specific_resistance_fOhm_m2": 1.62, "conductance_per_fOhm_m2": 0.3512, "perfect_crystal's_ballistic_conductance_per_fOhm_m2": {"lower grain": 0.812, "upper grain": 0.82}, "percent_of_channels_reflected": {"lower grain": 56.8, "upper grain": 57.2}, "percent_that_must_reflect_for_want_of_a_channel_at_the_same_wavevector_of_this_cell": {"lower grain": 9.0, "upper grain": 9.0}, "change_in_the_resistance_on_every_other_k_point_percent": -0.1}, "PBEsol": {"specific_resistance_fOhm_m2": 1.47, "conductance_per_fOhm_m2": 0.3856, "perfect_crystal's_ballistic_conductance_per_fOhm_m2": {"lower grain": 0.887, "upper grain": 0.899}, "percent_of_channels_reflected": {"lower grain": 56.5, "upper grain": 57.1}, "percent_that_must_reflect_for_want_of_a_channel_at_the_same_wavevector_of_this_cell": {"lower grain": 8.0, "upper grain": 9.0}, "change_in_the_resistance_on_every_other_k_point_percent": 1.7}, "LAK": {"specific_resistance_fOhm_m2": 1.95, "conductance_per_fOhm_m2": 0.2971, "perfect_crystal's_ballistic_conductance_per_fOhm_m2": {"lower grain": 0.711, "upper grain": 0.707}, "percent_of_channels_reflected": {"lower grain": 58.2, "upper grain": 58.0}, "percent_that_must_reflect_for_want_of_a_channel_at_the_same_wavevector_of_this_cell": {"lower grain": 9.0, "upper grain": 9.0}, "change_in_the_resistance_on_every_other_k_point_percent": -3.0}, "PBEsol+SOC": {"no_result": "It ran out of memory."}}, "its_range_across_methods_as_percent_of_their_mean": 28.6, "resistivity_that_one_such_boundary_across_a_line_every_10_nm_would_add_uOhm_cm": {"r²SCAN": 16.2, "PBEsol": 14.7, "LAK": 19.5}, "the_clean_boundary": {"r²SCAN_energy_J_m2": 2.64, "specific_resistance_fOhm_m2": {"r²SCAN": 1.63, "PBEsol": 1.48, "LAK": 2.01}}, "added_resistance": {"fOhm_m2": {"r²SCAN": -0.004, "PBEsol": -0.003, "LAK": -0.05}, "as_percent_of_the_clean": {"r²SCAN": -0.2, "PBEsol": -0.2, "LAK": -2.5}, "agreement": "It's within our margin of 1.5% in some of the methods.", "fOhm_m2_on_every_other_k_point": {"r²SCAN": 0.016, "PBEsol": 0.012, "LAK": -0.012}}, "the_boundary": {"about": "In r²SCAN, against the perfect crystal with as many atoms. An atom is disturbed if its dozen or so nearest neighbours lie, as a root mean square, over 0.27 Å from their places on either side. Those counts, the distances and the holes are of the host's atoms alone. A guest's neighbours reach to 1.25 times its shortest bond to another element, allowing for the atoms' sizes.", "guests": [{"height_over_the_boundary's_plane_A": 0.7, "neighbours_A": [["W", 2.16], ["W", 2.24], ["W", 2.26], ["W", 2.3], ["W", 2.37], ["W", 2.38], ["W", 2.41]], "Voronoi_volume_A3": 11.1, "Bader_charge_e": -1.58}], "the_guest_in_the_bulk": {"sort": "an added atom", "neighbours_A": [["W", 1.93], ["W", 1.93], ["W", 2.2], ["W", 2.2], ["W", 2.2], ["W", 2.2]], "Voronoi_volume_A3": 9.3, "Bader_charge_e": -1.73}, "farthest_that_a_host_atom_moved_A": 0.09, "with_the_guests": {"repeat's_area_A2": 150.6, "excess_volume_A3_per_A2": 0.28, "disturbed_atoms_per_nm2": 31.2, "thickness_of_their_layer_A": 5.3, "change_in_pairs_within_3.83_A_per_nm2": {"W–W": -8.0}, "shortest_distances_A": {"W–W": {"here": 2.44, "in_the_bulk": 2.74}}, "roomiest_hole's_distance_to_its_atoms_A": {"here": 2.27, "in_the_bulk": 1.77}}, "clean": {"repeat's_area_A2": 150.6, "excess_volume_A3_per_A2": 0.27, "disturbed_atoms_per_nm2": 31.2, "thickness_of_their_layer_A": 5.3, "change_in_pairs_within_3.83_A_per_nm2": {"W–W": -8.0}, "shortest_distances_A": {"W–W": {"here": 2.43, "in_the_bulk": 2.74}}, "roomiest_hole's_distance_to_its_atoms_A": {"here": 2.26, "in_the_bulk": 1.77}}}, "structure": {"repeat_in_the_plane_A": [[9.507, 0.0, 0.0], [-3.169, 15.8449, 0.0]], "lower_crystal": {"fills_the_heights_below_A": 0.0, "vectors_A": [[-3.169, 0.0, 0.0], [0.0, -15.8449, 0.0], [1.5845, -2.2183, 0.3169]], "atoms_A": [["W", 2.377, 9.032, -0.158]]}, "atoms_between_A": [["W", 3.973, 6.818, 0.156], ["W", 0.809, 6.817, 0.16], ["W", 7.144, 6.817, 0.161], ["W", 2.404, 4.597, 0.458], ["W", 5.575, 4.596, 0.463], ["W", -0.764, 4.595, 0.464], ["W", 3.986, 2.366, 0.759], ["W", 0.812, 2.363, 0.761], ["W", 7.15, 2.365, 0.765], ["W", 2.377, 0.159, 1.112], ["W", 8.706, 0.157, 1.118], ["W", 5.541, 0.156, 1.127], ["W", 0.759, 13.803, 1.443], ["W", -2.411, 13.801, 1.444], ["W", 3.925, 13.796, 1.453], ["W", -0.837, 11.573, 1.744], ["W", 5.502, 11.577, 1.752], ["W", 2.338, 11.57, 1.757], ["W", 0.788, 9.336, 2.05], ["W", 7.104, 9.337, 2.053], ["W", 3.953, 9.336, 2.066], ["W", -0.762, 7.123, 2.392], ["W", 2.408, 7.12, 2.399], ["W", 5.573, 7.13, 2.398], ["W", 0.842, 4.923, 2.663], ["W", 4.013, 4.929, 2.664], ["W", 7.183, 4.929, 2.673], ["W", 2.421, 2.684, 2.939], ["W", 5.589, 2.686, 2.956], ["W", 8.74, 2.679, 2.958], ["W", 0.754, 0.463, 3.351], ["W", 7.088, 0.459, 3.373], ["W", 3.937, 0.461, 3.374], ["W", -0.862, 14.135, 3.675], ["W", 5.47, 14.137, 3.683], ["W", 2.3, 14.138, 3.699], ["W", 0.712, 11.913, 3.922], ["W", 7.045, 11.916, 3.936], ["W", 3.884, 11.893, 3.952], ["W", -0.841, 9.634, 4.194], ["W", 2.405, 9.613, 4.263], ["W", 5.512, 9.641, 4.279], ["W", 0.867, 7.401, 4.67], ["W", 4.033, 7.412, 4.675], ["W", 7.208, 7.415, 4.682], ["W", 5.672, 5.255, 4.9], ["W", 2.5, 5.223, 4.905], ["W", -0.667, 5.23, 4.91], ["W", 0.909, 2.999, 5.035], ["W", 4.083, 3.006, 5.052], ["W", 7.227, 2.994, 5.082], ["W", 2.241, 0.785, 5.609], ["W", 8.539, 0.74, 5.692], ["W", 5.398, 0.755, 5.801], ["W", 3.738, 14.42, 5.992], ["W", -2.549, 14.493, 5.992], ["W", 0.594, 14.46, 6.019], ["W", 2.191, 12.174, 6.086], ["W", 5.375, 12.269, 6.101], ["W", -0.969, 12.249, 6.101], ["W", 0.671, 9.935, 6.191], ["W", 7.083, 9.937, 6.335], ["W", 3.976, 9.914, 6.514], ["W", 5.779, 7.714, 7.061], ["W", -0.479, 3.006, 7.129], ["W", 4.238, 5.403, 7.135], ["W", 2.591, 7.547, 7.138], ["W", 2.736, 3.022, 7.155], ["W", 1.048, 5.297, 7.162], ["W", -0.601, 7.704, 7.171], ["W", 7.431, 5.431, 7.177], ["W", 5.885, 3.275, 7.23], ["W", 1.896, 10.0, 8.298], ["W", -0.833, 10.621, 8.338], ["W", 3.44, 12.219, 8.37], ["W", 6.0, 11.32, 8.377], ["C", 7.455, 8.737, 8.392], ["W", 0.736, 12.87, 8.403], ["W", 4.994, 14.396, 8.408], ["W", -1.915, 13.543, 8.424], ["W", 2.266, 15.104, 8.495], ["W", 2.775, 0.036, 8.502], ["W", 0.129, 0.771, 8.671], ["W", 6.955, 1.439, 8.901], ["W", 4.245, 2.156, 9.152], ["W", 1.462, 3.043, 9.33], ["W", 8.335, 3.852, 9.395], ["W", 3.041, 5.24, 9.48], ["W", 5.704, 4.517, 9.495], ["W", 0.417, 6.054, 9.596], ["W", 7.28, 6.784, 9.599], ["W", 4.647, 7.42, 9.653], ["W", 2.13, 8.125, 10.037], ["W", -0.442, 8.853, 10.145], ["W", 6.418, 9.581, 10.216], ["W", 3.833, 10.36, 10.331], ["W", 1.174, 11.174, 10.514], ["W", -1.459, 11.881, 10.577], ["W", 5.409, 12.628, 10.623], ["W", 2.768, 13.393, 10.69], ["W", 0.105, 14.118, 10.741], ["W", -2.534, 14.85, 10.804], ["W", 4.329, 15.584, 10.914], ["W", 4.824, 0.436, 11.047], ["W", 2.157, 1.183, 11.179], ["W", 9.004, 1.927, 11.291], ["W", 6.352, 2.663, 11.41], ["W", 3.684, 3.406, 11.538], ["W", 1.031, 4.173, 11.663], ["W", 7.893, 4.913, 11.753], ["W", 5.257, 5.658, 11.821], ["W", 2.634, 6.363, 11.956], ["W", -0.004, 7.098, 12.096], ["W", 6.879, 7.837, 12.159], ["W", 4.261, 8.585, 12.277], ["W", 1.635, 9.33, 12.43], ["W", -1.002, 10.075, 12.528], ["W", 5.883, 10.819, 12.62], ["W", 3.262, 11.571, 12.718], ["W", 0.613, 12.326, 12.828], ["W", -2.03, 13.068, 12.913], ["W", 4.839, 13.8, 12.995], ["W", 2.191, 14.532, 13.098], ["W", -0.462, 15.269, 13.191], ["W", 0.057, 0.154, 13.292], ["W", 6.912, 0.885, 13.404], ["W", 4.265, 1.624, 13.519], ["W", 1.605, 2.358, 13.633], ["W", 8.464, 3.095, 13.741], ["W", 5.818, 3.836, 13.846], ["W", 3.183, 4.574, 13.955], ["W", 0.536, 5.314, 14.072], ["W", 7.396, 6.053, 14.176], ["W", 4.77, 6.794, 14.268], ["W", 2.141, 7.534, 14.395], ["W", -0.494, 8.275, 14.497], ["W", 6.377, 9.022, 14.601], ["W", 3.755, 9.767, 14.706], ["W", 1.12, 10.515, 14.821], ["W", -1.519, 11.258, 14.919], ["W", 5.35, 12.002, 15.025], ["W", 2.714, 12.74, 15.128], ["W", 0.072, 13.482, 15.233], ["W", -2.575, 14.219, 15.331], ["W", 4.287, 14.954, 15.438], ["W", 1.64, 15.687, 15.542], ["W", 2.163, 0.577, 15.649]], "upper_crystal": {"fills_the_heights_above_A": 15.703, "vectors_A": [[-9.507, 0.0, 0.0], [3.169, -15.8449, 0.0], [-2.6408, 0.7394, 0.1056]], "atoms_A": [["W", 9.022, 1.314, 15.755]]}}, "run_times": ["relaxations of the guest in the boundary's holes, on the learned potential PET-MAD (294 atoms): 970 s on 32 vCPUs (AMD EPYC).", "r²SCAN relaxation of the boundary with its guest, in our DFT code (294 atoms): 1,133 s on 32 vCPUs (AMD EPYC 9755).", "r²SCAN single points of the grains' perfect crystals, in our DFT code (1 atoms): 8 s on 16 vCPUs (AMD EPYC).", "r²SCAN relaxation of the clean boundary, in our DFT code (292 atoms): 333 s on 32 vCPUs (Intel Xeon).", "relaxations of the guest in the perfect crystal's holes, on the learned potential PET-MAD (145 atoms): 57 s on 32 vCPUs (AMD EPYC).", "r²SCAN relaxation of the guest in the perfect crystal, in our DFT code, 2 runs (144 to 145 atoms): 381 to 758 s each on 16 vCPUs (AMD EPYC, Intel Xeon).", "r²SCAN single point of the perfect supercell, in our DFT code (144 atoms): 247 s on 16 vCPUs (Intel Xeon).", "r²SCAN single point of the guest in the perfect crystal, in our DFT code (145 atoms): 94 s on one H100.", "r²SCAN single point of the perfect supercell, in our DFT code (144 atoms): 69 s on one H100.", "PBEsol relaxation of the bulk, in our DFT code (1 atoms): 9 s on one H200.", "PBEsol single point of the guest in the perfect crystal, in our DFT code (145 atoms): 56 s on one H100.", "PBEsol single point of the perfect supercell, in our DFT code (144 atoms): 40 s on one H100.", "RPBE relaxation of the bulk, in our DFT code (1 atoms): 7 s on one H200.", "RPBE single point of the guest in the perfect crystal, in our DFT code (145 atoms): 57 s on one H100.", "RPBE single point of the perfect supercell, in our DFT code (144 atoms): 38 s on one H100.", "r²SCAN single point of the bicrystal with its guests, in our DFT code (294 atoms): 169 s on one H100.", "r²SCAN single points of the grains' perfect crystals, in our DFT code (1 atoms): 14 s on one H100.", "PBEsol single point of the bicrystal with its guests, in our DFT code (294 atoms): 86 s on one H100.", "PBEsol single points of the grains' perfect crystals, in our DFT code (1 atoms): 24 s on one H100.", "RPBE single point of the bicrystal with its guests, in our DFT code (294 atoms): 109 s on one H100.", "RPBE single points of the grains' perfect crystals, in our DFT code (1 atoms): 13 s on one H100.", "r²SCAN single point of the bicrystal, in our DFT code (292 atoms): 171 s on one H100.", "PBEsol single point of the bicrystal, in our DFT code (292 atoms): 103 s on one H100.", "RPBE single point of the bicrystal, in our DFT code (292 atoms): 94 s on one H100.", "r²SCAN transmission in our DFT code, 2 runs (429 to 430 atoms): 798 to 804 s each on one H100.", "PBEsol transmission in our DFT code, 2 runs (429 to 430 atoms): 771 to 804 s each on one H100.", "LAK transmission in our DFT code, 2 runs (429 to 430 atoms): 895 to 926 s each on one H100.", "transmission in our DFT code, with no result as it ran out of memory, 4 runs: 33 to 38 s each on one H100.", "PBEsol+SOC transmission in our DFT code, in which at least one calculation stopped for want of memory, 4 runs: 847 to 2,347 s each on 32 vCPUs (AMD EPYC, Intel Xeon).", "r²SCAN relaxation of the boundary with its guests taken out again, in our DFT code (292 atoms): 28 s on one H100."]}